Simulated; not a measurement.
{"formula": "Rb2Ca2(SO4)3", "space_group": "P2_13", "property": "band gap", "method": {"name": "HSE06, without phonons or spin–orbit coupling, but for the values that name the coupling", "program": "dft"}, "values": {"band_gap_eV": 7.33, "gap_type": "direct", "valence_top_at": "Γ", "conduction_bottom_at": "Γ", "least_direct_gap_eV": 7.33, "band_gap_with_spin_orbit_eV": 7.33}, "structure": {"cell": {"a": 10.609}, "sites": [["Rb", "4a", 0.0499, 0.0499, 0.0499], ["Rb", "4a", 0.8153, 0.8153, 0.8153], ["Ca", "4a", 0.3309, 0.3309, 0.3309], ["Ca", "4a", 0.5915, 0.5915, 0.5915], ["S", "12b", 0.0105, 0.2237, 0.3754], ["O", "12b", -0.0001, 0.0927, 0.3285], ["O", "12b", 0.0102, 0.0675, 0.7401], ["O", "12b", 0.0371, 0.8113, 0.2219], ["O", "12b", 0.0935, 0.8573, 0.7533]], "relaxed_in": "r²SCAN", "starting_structure": "a measured one from the Crystallography Open Database"}, "ground_state": {"method": "r²SCAN", "program": "dft", "energy_above_hull_meV_per_atom": 2, "band_gap_eV": 6.22, "magnetic_order": "none"}, "notes_on_the_results": {"notes": ["Spin–orbit coupling doesn't change the gap in r²SCAN on this structure, and so is taken not to change HSE06's."], "on_the_method": {"known_error": "In our tests on 19 crystals other than halides to which it gave over 6 eV, HSE06 missed the measured gap, mostly an edge of absorption, by 0.65 eV on average, and was usually too narrow."}}, "run_times": {"this_property": ["HSE06 single point with band energies (76 atoms, 4 k-points, bands at 3 k-points): 51 s on 32 vCPUs (AMD EPYC).", "r²SCAN+SOC single point with band energies (76 atoms, 3×3×3 k-mesh, with a search for the band edges over many further k-points): 7.8 min on 16 vCPUs (AMD EPYC).", "Together these used 2.5 vCPU-hours.", "Of these, the runs added for a study of the band edges with spin–orbit coupling (methods run: r²SCAN+SOC) used 2.1 vCPU-hours.", "A calculation may also rest on runs that weren't added for it."]}}